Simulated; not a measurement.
{"formula": "C11H12O3", "space_group": "P2_1", "property": "band gap", "method": {"name": "HSE06, without phonons or spin–orbit coupling, but for the values that name the coupling", "program": "dft", "known_error": "In our tests on crystals of molecules or rare-gas atoms, HSE06's gap was 2 to 4.6 eV narrower than our G₀W₀'s and 3.8 narrower than one measured band gap, though 0.3 above one edge of absorption."}, "notes": ["Coordinates of k are in the reciprocal axes of the conventional cell."], "structure": {"cell": {"a": 6.765, "b": 7.692, "c": 8.489, "beta": 92.93}, "sites": [["C", "2a", 0.0095, 0, 0.2415], ["C", "2a", 0.0176, 0.265, 0.3991], ["C", "2a", 0.1128, 0.643, 0.7046], ["C", "2a", 0.1496, 0.4859, 0.2573], ["C", "2a", 0.1832, 0.0441, 0.1377], ["C", "2a", 0.2177, 0.2298, 0.0834], ["C", "2a", 0.2206, 0.0244, 0.3094], ["C", "2a", 0.2328, 0.2095, 0.3765], ["C", "2a", 0.2804, 0.3305, 0.2386], ["C", "2a", 0.3665, 0.2289, 0.524], ["C", "2a", 0.3763, 0.2375, 0.9629], ["H", "2a", 0.0262, 0.7558, 0.4791], ["H", "2a", 0.0561, 0.3734, 0.7788], ["H", "2a", 0.0801, 0.2836, 0.03], ["H", "2a", 0.2171, 0.9385, 0.0589], ["H", "2a", 0.3025, 0.9179, 0.364], ["H", "2a", 0.3204, 0.1387, 0.6141], ["H", "2a", 0.3321, 0.1582, 0.8604], ["H", "2a", 0.3601, 0.3607, 0.5718], ["H", "2a", 0.3984, 0.3705, 0.9223], ["H", "2a", 0.4356, 0.3683, 0.2383], ["H", "2a", 0.5193, 0.2006, 0.4975], ["H", "2a", 0.517, 0.1879, 0.0132], ["O", "2a", -0.0028, 0.4436, 0.35], ["O", "2a", 0.1607, 0.6294, 0.2016], ["O", "2a", 0.2903, 0.6617, 0.7284]], "relaxed_in": "r²SCAN+rVV10", "starting_structure": "a measured one from the Crystallography Open Database"}, "values": {"band_gap_eV": 5.24, "gap_type": "direct", "valence_top_at": "zone-boundary point k = (0.5, 0, 0)", "conduction_bottom_at": "zone-boundary point k = (0.5, 0, 0)", "least_direct_gap_eV": 5.24, "band_gap_with_spin_orbit_eV": 5.24}, "ground_state": {"method": "r²SCAN+rVV10", "program": "dft", "energy_above_hull_meV_per_atom": 202, "band_gap_eV": 3.93, "magnetic_order": "none"}, "notes_on_the_results": {"notes": ["The valence bands are as high at a point near k = (0.43, 0, 0.3), to within 0.01 eV.", "Spin–orbit coupling doesn't change the gap in r²SCAN on this structure, and so is taken not to change HSE06's."]}, "run_times": {"this_property": ["HSE06 single point with band energies (52 atoms, 12 k-points, bands at 7 k-points): 39 s on 16 vCPUs (AMD EPYC).", "r²SCAN single point, 2 runs (52 atoms): 11 s (24 k-points) and 20 s (96 k-points) on 16 vCPUs (AMD EPYC).", "r²SCAN single point with band energies, 2 runs (52 atoms, 24 k-points): 17 s (bands at 32 k-points) and 21 s (bands at 74 k-points) on 16 vCPUs (AMD EPYC).", "r²SCAN+SOC single point with band energies (52 atoms, 24 k-points, with a search for the band edges over many further k-points): 99 s on 16 vCPUs (AMD EPYC).", "Together these used 55 vCPU-minutes.", "Of these, the runs added for a study of the band edges with spin–orbit coupling (methods run: r²SCAN, r²SCAN+SOC) used 45 vCPU-minutes.", "A calculation may also rest on runs that weren't added for it."]}}